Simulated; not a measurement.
{"formula": "AgCu2SnF8", "space_group": "C2/m", "property": "electronic permittivity and Born charges", "method": {"name": "HSE06 perturbation theory, with the ions held, on the structure from r²SCAN, in its magnetic order", "program": "dft", "known_error": "In our tests of HSE06 on 15 magnetic insulators, beside four in which it gave no value or didn't finish, the electronic permittivity was typically 6% from the measured one, and no crystal's mean error was much over 10%, except in two compounds of Eu, whose values were 20 and 51% too high."}, "notes": ["HSE06, or a U, can also open a gap in a crystal that is really a metal, and an insulator's response then doesn't apply to it.", "The structure's stability wasn't tested in HSE06.", "The remaining notes are on the crystal's structure and ground state.", "Without a U, r²SCAN can turn an insulating oxide or halide with moments into a metal.", "r²SCAN can give a metal moments that are too large, or that the real one lacks, and can choose the wrong order."], "caution": "Some of these results are doubtful; see the notes after them.", "structure": {"cell": {"a": 7.096, "b": 6.8, "c": 7.127, "beta": 100.57}, "sites": [["Ag", "2a", 0, 0, 0], ["Cu", "4i", 0.4779, 0, 0.7753], ["Sn", "2c", 0, 0, 0.5], ["F", "4i", 0.2853, 0, 0.5341], ["F", "4i", 0.3205, 0, 0.005], ["F", "8j", 0.0176, 0.2029, 0.7016]], "relaxed_in": "r²SCAN", "starting_structure": "a calculated one from the Alexandria database"}, "values": {"electronic_permittivity": null, "refractive_index": null, "principal_refractive_indices": null, "birefringence": null, "reflectance_below_the_gap": null, "electronic_polarisability_Å3_per_formula_unit": null, "electronic_permittivity_tensor": null, "born_charges_e": null}, "ground_state": {"method": "r²SCAN", "program": "dft", "energy_above_hull_meV_per_atom": 91, "magnetic_order": "ferromagnetic"}, "notes_on_the_results": {"notes": ["The field's first k-mesh was too coarse, so HSE06's response is from a finer one.", "The numbers that follow are only as calculated, and are too unsure to count as results. The response to a field didn't converge with the k-points of our usual mesh, nor with those of a finer one. The DFT code puts the error of ε∞ at 4.6. In HSE06 the least direct gap is under our limit of 0.3 eV, below which the response to a field may not be converged.", "Electronic permittivity ε∞, with the ions held: 24.25 along b, and from 22.36 to 154.90 in the plane of a and c, with a mean of 67.17. Well below the gap and above the vibrations, the mean gives a refractive index of 8.196, and the birefringence is 7.717.", "Born charges in e, as means over directions: Ag +1.22 (principal values +0.92, +1.08 and +1.66), Cu +1.76 (principal values +1.51, +1.83 and +1.92), Sn +4.06 (principal values +3.67, +3.86 and +4.66), F1 −1.15 (principal values −1.85, −0.90 and −0.70), F2 −0.99 (principal values −1.46, −0.80 and −0.70), F3 −1.13 (principal values −1.70, −1.00 and −0.69).", "The crystal has no gap in r²SCAN, and a separate run found one of 0.16 eV in HSE06. That gap is without spin–orbit coupling, which could narrow or close it.", "Where the gap without exact exchange is narrow or closed, as it is here, HSE06's electronic permittivity can be far off.", "The remaining notes are on the crystal's structure and ground state.", "The ground state's Fermi level lies about 0.3 eV above a gap of about 0.6 eV, with 1 electron between them for every 12 atoms."]}, "run_times": {"this_property": ["HSE06 single point (12 atoms, 48 k-points, spin-polarised): 31 s on 16 vCPUs (AMD EPYC).", "HSE06 DFPT permittivity and Born charges with their ground state, 2 runs (12 atoms, spin-polarised): 80 min (196 k-points, 1,152-point k-mesh for the field's response in a reduced basis, 18-point k-mesh for the exact exchange in that response) and 3.7 h (48 k-points) on 32 vCPUs (AMD EPYC).", "PBEsol+U single point, 4 runs (12 atoms, spin-polarised): from 6 s (30 k-points, light settings) to 11 s (64 k-points) on 4 vCPUs, summing to 35 s.", "PBEsol+U single point (12 atoms, 605 k-points, spin-polarised): 22 s on 16 vCPUs (AMD EPYC).", "PBEsol+U search for the lowest filling of the orbitals, 2 runs (12 atoms, 16 k-points, spin-polarised, light settings): 7 to 25 s each on 4 vCPUs.", "PBEsol+U single point with band energies, 2 runs (12 atoms, 605 k-points, spin-polarised): 19 s (bands at 38 k-points) and 29 s (bands at 352 k-points) on 16 vCPUs (AMD EPYC).", "Together these used 163 vCPU-hours."]}}